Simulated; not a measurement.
{"formula": "Ba4TiSb4", "space_group": "P4_2/nmc", "property": "point defect", "of": {"defect": "interstitial H"}, "method": {"name": "DD-RSH-CAM supercell at one k-point, with the atoms held where r²SCAN+rVV10 left them after a search in PBEsol, and corrected for its size", "program": "VASP 6.6.1, with our DFT code for the band gap and the permittivities, and pydefect 0.10.1 for the correction"}, "notes": ["Charges from +1 to −1 were calculated, in a supercell of 54 atoms whose images lie 10.0 Å apart. There, at one mean-value k-point, away from Γ, VASP relaxed ten defect structures with PBEsol, and then, with r²SCAN+rVV10, the best at each charge that the defect held. A relaxation stops, often at its first step in the second functional, once it is predicted to gain under 4 meV more in the first or 8 meV in the second, and that gain is counted. One that runs out of steps may have up to 50 meV left. The size correction (after Kumagai and Oba) uses a static permittivity of 16.5 to 17.0 by axis.", "The exact exchange is cut off at 8.0 Å, the radius of a sphere of the supercell's volume, but the nearest images lie only 10.0 Å apart. A bond's or an ion's electrons spread over an Å or two, so they partly exchange with their own copies, which lowers the valence band, and can put a level in DD-RSH-CAM too high in the gap by perhaps 0.2 eV.", "Only its likeliest places were calculated, so a lower one may have been missed.", "The remaining notes are on the crystal's structure and ground state.", "Without spin–orbit coupling, a narrow gap in r²SCAN+rVV10 of a compound of Sb, Te, Hg or Tl can be too wide as well as too narrow.", "With spin–orbit coupling a gap in r²SCAN+rVV10 is usually too narrow, so it needn't be nearer the real one than the gap without."], "caution": "Some of these results are doubtful; see the notes after them.", "structure": {"origin_choice": 2, "cell": {"a": 9.975, "c": 7.267}, "sites": [["Ba", "8g", 0.25, 0.0228, 0.5653], ["Ti", "2a", 0.75, 0.25, 0.75], ["Sb", "8g", 0.25, 0.5249, 0.0484]], "relaxed_in": "r²SCAN+rVV10", "starting_structure": "a calculated one from the Alexandria database"}, "values": {"stable_charges": null, "transition_levels": null}, "ground_state": {"method": "r²SCAN+rVV10", "program": "our DFT code", "energy_above_hull_meV_per_atom": 17, "magnetic_order": "none"}, "notes_on_the_results": {"notes": ["VASP then ran DD-RSH-CAM on four of the defect's structures and on the perfect cell, with the atoms held. Those are the states that were stable in r²SCAN or might become so, and the hybrid hasn't tested any other charge. The valence-band top is the perfect cell's highest level, moved by r²SCAN's step from its k-point to the true top, and the gap of 1.2 eV is DD-RSH-CAM's by our DFT code. These values leave out spin–orbit coupling, which narrows the ground state's gap by 0.15 eV. DD-RSH-CAM's share of exact exchange falls from 100% at short range to 11% at long range, which is the inverse of the crystal's electronic permittivity, and is half way between at 0.4 Å. Where a band edge is made of d levels whose shell isn't full, DD-RSH-CAM's gap can be far too wide: by 1 to 3 eV in the monoxides from MnO to NiO (Liu et al., 2020, J. Phys.: Condens. Matter 32, 015502). In our tests it is 0.7 eV too wide in TiO₂, whose shell is empty, and in LiCoO₂, whose cobalt has no moment, it is 6.5 eV where HSE06 gives 4.2.", "Its levels in DD-RSH-CAM aren't settled, since the exact exchange reaches too far for a supercell of this shape.", "Counting from the valence-band top, the study from r²SCAN+rVV10's energies, in HSE06's gap of 1.1 eV, has (+1/0) at 0.69 eV; (0/−1) at 0.74 eV. That puts (+1/0) 0.40 eV and (0/−1) 0.34 eV below HSE06's conduction-band bottom.", "These further numbers aren't settled. By DD-RSH-CAM's own states, at +1, 0 and −1, (+1/0) lies 0.47 eV above the valence-band top.", "The remaining notes are on the crystal's structure and ground state.", "Another structure of this formula, one built by analogy with a form of Ba₄TiAs₄, in space group P-43n, lies 17 meV per atom below the crystal."], "on_the_method": {"known_error": "This sort of defect wasn't checked systematically, but donors' levels deeper than 0.1 eV were 0.4 eV from measured ones on average, and anion vacancies' 0.2 eV."}}, "run_times": {"this_property": ["Our DFT code, r²SCAN DFPT permittivity and Born charges with their ground state (18 atoms, 54 k-points, further k-points of its own for the field's response): 1.9 min on 16 vCPUs (Intel Xeon).", "Our DFT code, RPA@r²SCAN dielectric matrix at one q-point with its ground state (18 atoms, 2 k-points, 3,017 empty bands, 100 eV screening cutoff): 2.5 min on 16 vCPUs (AMD EPYC).", "Our DFT code, DD-RSH-CAM single point (18 atoms, 36 k-points): 3.8 min on 32 vCPUs (Intel Xeon).", "Our DFT code, DD-RSH-CAM's screened stand-in single point with band energies (18 atoms, 36 k-points, bands at 5 k-points): 7.2 min on 32 vCPUs (Intel Xeon).", "Our DFT code, r²SCAN single point, 2 runs (18 atoms): 16 s (16 k-points) and 27 s (54 k-points) on 4 vCPUs (AMD EPYC).", "Our DFT code, r²SCAN single point with band energies, 3 runs (18 atoms, 54 k-points): from 12 s (bands at 9 k-points) to 19 s (bands at 38 k-points) on 16 vCPUs (AMD EPYC), summing to 43 s.", "Our DFT code, HSE06 single point with band energies (18 atoms, 36 k-points, bands at 5 k-points): 5.9 min on 32 vCPUs (Intel Xeon).", "Our DFT code, r²SCAN single point with band energies (18 atoms, 36 k-points, bands at 4 k-points): 32 s on 4 vCPUs (Intel Xeon).", "Our DFT code, r²SCAN DFPT Γ-point phonons, permittivity and Born charges with their ground state (18 atoms, 54 k-points, further k-points of its own for the field's response): 1.8 min on 16 vCPUs (AMD EPYC).", "pydefect, finite-size charge corrections, 18 runs: 2 to 4 s each on 4 vCPUs, summing to 48 s.", "Its runs, timed or not, include those on the perfect crystal, and the semilocal search for the defect's structures."]}}